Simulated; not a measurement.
{"formula": "CaZr4Rh5", "space_group": "P4/mmm", "property": "optical response and colour of a metal", "method": {"name": "r²SCAN", "program": "dft", "known_error": "In our tests on 21 metals, its reflectance near 633 nm missed the measured one by 4 percentage points in the median, but by 19 to 28 in copper, TiN and AuAl₂, and in an earlier test by 38 in VN."}, "notes": ["The spectrum is that of independent particles, without local fields or spin–orbit coupling. The free electrons' damping isn't calculated, but taken as 0.1 eV. The transitions between bands are smeared by 0.1 eV, and their lifetimes, which would smooth peaks and dips, are left out.", "A reflectance is a flat surface's at normal incidence, and the colour is that of its mirror reflection in daylight. They and ε are means over polarisations. The film is free-standing and has that mean ε, and the sunlight is AM1.5G. The sphere is far smaller than the wavelength, and a value for a range is a mean over photon energy. The dip is the lowest clear local minimum from 390 to 750 nm, and its place is only rough.", "The lowest plasmon is taken as the first energy at which ε₁ rises through zero with an ε₂ under 2, or under 5 if that zero is sharp. The strongest peak of energy loss can lie far higher. Over 8 eV ε₁ often grazes zero, so the plasmon can be many eV wide, and another zero could have counted. Its energy hasn't been tested against measurement."], "values": {"unscreened_plasma_energy_of_free_electrons_eV": 4.61, "least_unscreened_plasma_energy_over_polarisations_eV": 4.16, "polarisation_of_plasmon_and_onset": "across c", "lowest_plasmon_eV": 11.59, "interband_onset_eV": null, "reflectance_percent": {"450 nm": 38, "550 nm": 39, "633 nm": 48, "650 nm": 50}, "permittivity_at_633_nm": {"ε1": -2.1, "ε2": 12}, "dip_in_reflectance": {"wavelength_nm": 510, "reflectance_percent": 36}, "interband_ε2": {"0.5 eV": 77, "0.75 eV": 48, "1 eV": 29, "1.25 eV": 21, "1.5 eV": 15, "2 eV": 11, "3 eV": 12, "5 eV": 11}, "plasmonic_quality_−ε1/ε2_at_633_nm": 0.18, "colour_CIELAB": {"L*": 70, "a*": 8, "b*": 3, "C*": 8}, "sunlight_absorbed_by_an_opaque_piece_percent": 43, "daylight_through_a_10_nm_film_percent": 41, "width_of_hyperbolic_range_eV": 0.0, "absorption_of_a_small_sphere_in_water_um2_per_um3": {"400 to 700 nm": 17, "700 to 1350 nm": 6.8}, "mean_interband_ε2_from_800_to_2500_nm": 34}, "structure": {"cell": {"a": 3.276, "c": 17.118}, "sites": [["Ca", "1a", 0, 0, 0], ["Zr", "2g", 0, 0, 0.2078], ["Zr", "2g", 0, 0, 0.4039], ["Rh", "1d", 0.5, 0.5, 0.5], ["Rh", "2h", 0.5, 0.5, 0.1265], ["Rh", "2h", 0.5, 0.5, 0.3099]], "relaxed_in": "r²SCAN", "starting_structure": "a calculated one from the Alexandria database"}, "ground_state": {"method": "r²SCAN", "program": "dft", "energy_above_hull_meV_per_atom": 29, "magnetic_order": "none"}, "notes_on_the_results": {"notes": ["The free electrons' plasma energy is 4.61 eV (4.8 across c and 4.2 along c). The plasmon is given for light polarised across c, where the crystal conducts best. That polarisation's ε₁ first rises through zero at 2.24 eV, but with an ε₂ of 9.6 that is too damped to count as a plasmon. The lowest zero that is sharp, or has little loss, is the plasmon at 11.59 eV.", "Up to 8 eV, the mean ε₂ of the transitions between bands has a local peak of 18 at 4.0 eV. For light polarised across c, the ε₂ of the transitions between bands is already over 1 at 0.3 eV, the lowest energy that is looked at, so no onset is given. A clear window, in which it stays under 1 just above the plasmon, is looked for only where the plasmon lies under 5 eV.", "At 633 nm, by axis, ε is −2.9 + 13i across c and −0.51 + 8.5i along c. Depending on the polarisation, it reflects 52% across c and 41% along c, a contrast of 11 points.", "Between 0.5 and 5 eV, a small sphere of it in water absorbs with its most prominent peak at 2.24 eV, where its cross-section for each volume is 20 μm² per μm³ and ε is 0.01 + 9.6i for the polarisation that absorbs most. By 5 eV that cross-section has risen further, to 46. The sphere's plasmon needs ε₁ near −3.5 and a small ε₂.", "From 4.05 eV to 4.34 eV, ε₁ is negative for one polarisation and positive for another, and that is the widest of several such stretches. But to count as hyperbolic it has to be larger in size than ε₂ in both, and no such range is 0.05 eV wide. Within that stretch it comes nearest at 4.13 eV, where ε is −1.7 + 18i across c and 1.6 + 16i along c."]}, "run_times": {"this_property": ["r²SCAN single point with independent-particle optics (10 atoms, 507 k-points, 179 bands, k·p interpolation between the k-points): 2.8 min on 4 vCPUs (AMD EPYC)."]}}